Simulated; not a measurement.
{"formula": "Sc2CSb", "space_group": "P6_3/mmc", "property": "Mössbauer parameters", "of": {"nucleus": "121Sb"}, "method": {"name": "r²SCAN", "program": "dft", "known_error": "In our tests its isomer shifts missed 16 measured ones by 0.5 mm/s on average, and its quadrupole couplings missed 83 measured ones of various elements, three of them Sb's, by 10% in the median."}, "notes": ["The parameters are for atoms at rest. Velocities are for the γ ray of 37.13 keV. The coupling is eQVzz, for the ground level's tabulated quadrupole moment Q of −543 mb (Stone, IAEA, INDC(NDS)-0833, 2021).", "The isomer shift is against InSb, from the density at the nucleus by a straight line that is fitted to the measured shifts of 16 sites. In our tests that line put InSb itself at +0.47 mm/s, and not at zero. How well it ranks similar crystals hasn't been tested.", "Spin–orbit coupling is left out, which can move the gradients at and beside Sb. In our tests it moved some heavy elements' by next to nothing, and Bi's in Bi₂Se₃ by over half."], "structure": {"cell": {"a": 3.42, "c": 14.209}, "sites": [["Sc", "4f", "1/3", "2/3", 0.5841], ["C", "2a", 0, 0, 0], ["Sb", "2c", "1/3", "2/3", 0.25]], "relaxed_in": "r²SCAN", "starting_structure": "a calculated one, made by putting other elements into a structure from the Materials Project or the Crystallography Open Database and relaxing it with the learned potential PET-OMat"}, "values": {"sites": {"Sb": {"isomer_shift_mm_per_s": -0.62, "quadrupole_coupling_mm_per_s": 15.07, "Vzz_1e21_V_per_m2": -34.4, "asymmetry": 0, "Vzz_axis": "along c"}}}, "ground_state": {"method": "r²SCAN", "program": "dft", "energy_above_hull_meV_per_atom": 5, "magnetic_order": "none"}, "notes_on_the_results": {"notes": ["By Löwdin's projections, Sb's valence shell holds 1.69 s and 3.69 p electrons, of which the p orbital along the axis of Vzz holds 1.47 electrons, and the two across it 1.11 each on average. These counts move charge from anions to cations, so they compare only between sites with like neighbours, and to about 0.03 electron. In our tests such counts followed large changes of a gradient, but not always those of about 10%. In a few test crystals an s electron was worth about −19 mm/s of shift, and a p electron +1."]}, "run_times": {"this_property": ["r²SCAN single point with electric field gradients (8 atoms, 3,456 k-points): 8 s on 16 vCPUs (AMD EPYC).", "r²SCAN single point with electric field gradients (8 atoms, 1,805 k-points): 15 s on 4 vCPUs (AMD EPYC).", "r²SCAN single point (8 atoms, 900 k-points): 13 s on 4 vCPUs (AMD EPYC).", "Together these used 4.0 vCPU-minutes."]}}